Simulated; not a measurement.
{"formula": "CaB3O4(OH)3", "space_group": "P2_1/c", "property": "elastic stiffness", "method": {"name": "r²SCAN, from the stresses under strains of about 1% with the atoms relaxed, at 0 K", "program": "dft", "known_error": "In our tests of r²SCAN on semiconductors and insulators without moments, the bulk modulus was typically 6% from the measured one (167 crystals), and the shear modulus 4%, mostly too high (57)."}, "notes": ["The constants are the independent ones, in Voigt's notation, with x along a and y in the plane of a and b.", "The first three moduli are a polycrystal's, as Hill's means of Reuss's and Voigt's bounds, and they give the sound speeds and the Debye temperature. The hydrostatic bulk modulus is a single crystal's, in the limit of zero pressure. The minimum conductivity is Cahill's estimate of what vibrations alone would carry in the same solid fully disordered, at high temperature, and isn't the crystal's.", "An elastically stable crystal can still have unstable vibrations.", "The remaining notes are on the crystal's structure and ground state.", "The gap in r²SCAN is typically 20 to 30% too narrow, by our tests."], "structure": {"cell": {"a": 7.225, "b": 8.113, "c": 8.356, "beta": 98.13}, "sites": [["Ca", "4e", 0.0745, 0.2074, 0.3869], ["H", "4e", 0.1346, 0.6153, 0.4219], ["H", "4e", 0.3134, 0.5487, 0.116], ["H", "4e", 0.3525, 0.0474, 0.9335], ["B", "4e", 0.2208, 0.648, 0.8878], ["B", "4e", 0.3108, 0.039, 0.168], ["B", "4e", 0.4845, 0.1911, 0.7165], ["O", "4e", 0.0765, 0.7218, 0.3832], ["O", "4e", 0.1684, 0.5452, 0.7455], ["O", "4e", 0.2023, 0.5453, 0.0366], ["O", "4e", 0.2445, 0.0552, 0.994], ["O", "4e", 0.3389, 0.2075, 0.2406], ["O", "4e", 0.4028, 0.7234, 0.8965], ["O", "4e", 0.4906, 0.5499, 0.6927]], "relaxed_in": "r²SCAN", "starting_structure": "a measured one from the Crystallography Open Database"}, "values": {"bulk_modulus_GPa": 69.8, "shear_modulus_GPa": 38.6, "young_modulus_GPa": 97.7, "poisson_ratio": 0.27, "elastically_stable": true, "elastic_constants_GPa": {"C11": 139, "C12": 41.5, "C13": 60.9, "C22": 157, "C23": 49.6, "C33": 80.5, "C44": 49.3, "C55": 55.5, "C66": 40.1, "C15": -36.4, "C25": 16.2, "C35": -22.0, "C46": -3.7}, "density_g_per_cm3": 2.57, "hydrostatic_bulk_modulus_GPa": 64.0, "bulk_modulus_bounds_GPa": [64.0, 75.6], "shear_modulus_bounds_GPa": [33.2, 43.9], "universal_anisotropy_index": 1.8, "bulk_over_shear_modulus": 1.81, "young_moduli_along_x_y_z_GPa": [82.2, 106, 43.5], "linear_compressibilities_along_x_y_z_per_TPa": [3.9, 1.45, 10.3], "longitudinal_sound_speed_km_per_s": 6.87, "transverse_sound_speed_km_per_s": 3.88, "mean_sound_speed_km_per_s": 4.31, "debye_temperature_K": 625, "minimum_lattice_thermal_conductivity_W_per_m_K": 1.9}, "ground_state": {"method": "r²SCAN", "program": "dft", "energy_above_hull_meV_per_atom": 0, "magnetic_order": "none"}, "run_times": {"this_property": ["r²SCAN relaxation in a fixed cell for the elastic constants, 9 runs (56 atoms, 40 k-points): from 25 s (4 steps) to 52 s (7 steps) on 16 vCPUs (AMD EPYC), summing to 5.3 min."]}}